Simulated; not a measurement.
{"formula": "Ti(SeO3)2", "space_group": "P2_1/c", "property": "electronic permittivity and Born charges", "method": {"name": "HSE06 perturbation theory, with the ions held, on the structure from r²SCAN", "program": "dft", "known_error": "In our tests of HSE06 on 19 crystals without moments, the electronic permittivity was typically 2% from the measured one, and at worst 35% too low."}, "notes": ["The indices and the reflectance, at normal incidence, hold well below the gap and above the vibrations, and the polarisability is by Clausius and Mossotti's relation. A single permittivity is a mean over directions, and the single index and the reflectance follow from the mean electronic permittivity. The principal indices are listed lowest first, and the birefringence is their spread.", "Tensors have x along a and y in the plane of a and b, and a Born tensor is that of the atom at its site's listed position, with a row for each direction of the field. An element's sites are numbered in the structure's order.", "The structure's stability wasn't tested in HSE06.", "The remaining notes are on the crystal's structure and ground state.", "The gap in r²SCAN is typically 20 to 30% too narrow, by our tests."], "values": {"electronic_permittivity": 3.98, "refractive_index": 2.0, "principal_refractive_indices": [1.863, 2.048, 2.069], "birefringence": 0.206, "reflectance_below_the_gap": 0.11, "electronic_polarisability_Å3_per_formula_unit": 15.1, "electronic_permittivity_tensor": [[4.15, 0, 0.3], [0, 4.19, 0], [0.3, 0, 3.6]], "born_charges_e": [{"site": "Ti", "mean": 6.64, "tensor": [[7.14, -0.77, -0.41], [1.54, 6.71, 0.32], [1.34, 0.08, 6.09]]}, {"site": "Se", "mean": 3.51, "tensor": [[3.78, 0.13, 0.88], [-0.04, 4.0, -1.04], [0.12, -1.28, 2.76]]}, {"site": "O1", "mean": -2.19, "tensor": [[-2.99, -0.74, 1.57], [-1.46, -1.51, 1.09], [1.04, 0.46, -2.08]]}, {"site": "O2", "mean": -2.47, "tensor": [[-1.51, -0.98, -0.47], [-1.46, -4.25, -1.04], [-0.83, -1.86, -1.65]]}, {"site": "O3", "mean": -2.17, "tensor": [[-2.84, -1.06, -1.78], [-0.92, -1.6, -0.82], [-1.01, -0.44, -2.07]]}]}, "structure": {"cell": {"a": 4.772, "b": 8.333, "c": 6.846, "beta": 110.92}, "sites": [["Ti", "2a", 0, 0, 0], ["Se", "4e", 0.3655, 0.1419, 0.6786], ["O", "4e", 0.1003, 0.053, 0.7526], ["O", "4e", 0.26, 0.1615, 0.1715], ["O", "4e", 0.3342, 0.6538, 0.5931]], "relaxed_in": "r²SCAN", "starting_structure": "a measured one from the Crystallography Open Database"}, "ground_state": {"method": "r²SCAN", "program": "dft", "energy_above_hull_meV_per_atom": 0, "magnetic_order": "none"}, "run_times": {"this_property": ["HSE06 single point (18 atoms, 20 k-points): 14 s on 16 vCPUs (AMD EPYC).", "HSE06 DFPT permittivity and Born charges with their ground state (18 atoms, 20 k-points): 9.7 min on 16 vCPUs (AMD EPYC).", "Together these used 2.7 vCPU-hours."]}}